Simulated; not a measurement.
{"material": "amorphous Al₆₀Zr₂₆Mg₁₄ oxide", "nominal_atomic_percent": {"Al": 23.44, "Mg": 5.47, "O": 60.94, "Zr": 10.16}, "how_its_cells_were_made": "The learned potential PET-MAD-S 1.6 cooled 6 melts of about 101 atoms (starting temperature 3500 to 4000 K) at 76 to 89 K/ps, with its pressure corrected to DFT's, to 45% of their starting temperature, and then to 300 K in a few ps. VASP, in r²SCAN+rVV10 without spin, then relaxed each glass's atoms and volume at 0 K. Springs kept the hot anions from pairing. So fast a quench leaves more disorder than a real glass has, and the composition may really crystallise or unmix.", "cell": "Number 4 of 6. One cell's values scatter about the glass's.", "atoms_in_the_cell": {"Al": 24, "Mg": 5, "O": 61, "Zr": 10}, "structure": {"method": "A learned potential's quench, last relaxed in r²SCAN+rVV10 by our DFT code.", "cubic_cell_side_angstrom": 10.474, "positions_angstrom": {"Al": [[2.39, 8.68, 6.41], [2.22, 8.41, 3.56], [9.82, 7.83, 5.32], [10.07, 4.25, 0.8], [5.17, 7.71, 9.78], [5.6, 3.95, 2.56], [6.24, 0.97, 2.37], [9.49, 7.95, 2.76], [9.86, 7.44, 0.03], [7.87, 5.57, 1.65], [6.69, 2.23, 8.09], [2.31, 7.39, 8.91], [1.5, 0.86, 2.33], [0.93, 5.48, 3.78], [8.73, 4.15, 8.35], [2.85, 3.68, 5.68], [10.37, 3.62, 5.98], [0.45, 0.98, 10.28], [5.39, 4.58, 10.16], [3.97, 5.82, 4.0], [4.95, 7.85, 5.64], [10.29, 9.18, 8.17], [2.08, 8.67, 0.91], [5.03, 9.02, 1.92]], "Mg": [[7.34, 9.8, 4.6], [7.1, 6.1, 4.56], [2.51, 4.09, 1.57], [7.59, 2.58, 0.41], [4.33, 5.83, 7.41]], "O": [[6.56, 4.2, 4.02], [9.76, 10.39, 9.5], [1.73, 10.44, 0.67], [6.1, 8.34, 0.68], [3.96, 0.92, 8.86], [4.81, 0.21, 1.25], [2.37, 6.5, 3.7], [3.37, 10.26, 6.66], [7.49, 0.63, 0.97], [5.73, 2.52, 1.52], [5.81, 9.45, 5.88], [3.5, 8.63, 4.85], [5.95, 9.79, 3.22], [6.23, 5.07, 1.21], [10.31, 4.44, 7.55], [0.83, 10.43, 7.35], [3.43, 8.32, 2.05], [1.25, 8.11, 7.74], [3.5, 8.31, 9.86], [0.29, 1.04, 3.72], [1.12, 7.61, 10.28], [8.28, 0.81, 5.61], [9.29, 3.37, 9.82], [10.26, 6.74, 3.97], [2.78, 3.37, 7.42], [3.84, 3.75, 10.45], [5.17, 6.05, 9.26], [1.49, 2.02, 9.28], [1.02, 8.76, 5.18], [9.1, 8.04, 9.04], [0.0, 1.82, 1.3], [7.92, 5.64, 8.6], [3.95, 5.0, 5.59], [0.47, 2.04, 6.32], [6.94, 0.62, 8.79], [1.28, 4.37, 5.14], [8.0, 6.76, 2.87], [8.51, 3.84, 1.74], [2.62, 2.15, 1.82], [2.6, 10.38, 3.39], [6.37, 3.28, 9.43], [3.98, 4.53, 2.82], [7.86, 3.15, 7.17], [5.73, 1.65, 6.73], [7.78, 1.64, 3.26], [9.28, 8.96, 6.7], [0.49, 4.27, 2.55], [9.09, 3.47, 4.8], [9.01, 8.55, 1.11], [1.21, 4.62, 0.19], [9.32, 5.9, 0.63], [6.3, 8.62, 8.65], [5.46, 1.65, 4.03], [3.04, 1.96, 5.37], [3.77, 7.73, 7.12], [0.87, 8.45, 2.33], [6.05, 6.68, 6.53], [8.61, 6.62, 5.86], [2.56, 5.75, 8.46], [9.06, 9.03, 4.14], [5.3, 6.94, 4.11]], "Zr": [[3.88, 1.71, 0.34], [7.72, 7.2, 7.54], [2.29, 1.36, 7.42], [5.31, 10.26, 7.74], [4.06, 0.33, 4.66], [10.18, 0.23, 5.56], [7.78, 9.63, 10.25], [7.09, 2.49, 5.14], [9.54, 2.54, 3.04], [1.48, 4.14, 8.8]]}}, "density": {"method": "The volume that VASP's r²SCAN+rVV10 gave after the learned potential's quench.", "known_error": "It was 4% from the measured density (root mean square) in 45 oxide glasses and dense films.", "g_per_cm3": 3.84}, "thermal_conductivity": {"method": "Calculated by the harmonic theory of Allen and Feldman, in r²SCAN+rVV10 without spin, by our plane-wave PAW DFT code. That relaxed the cell's atoms again at its volume, to 0.003 eV/Å, and found its force constants by perturbation theory, at 500 eV and Γ. They were interpolated to 4×4×4 wavevectors, with the long-ranged forces of the Born charges. A mode's diffusivity sums its couplings to the others by the heat flux, and we gave that sum's delta function a Gaussian's standard deviation of 1.4 meV, which is four spacings of the lower half of the modes. The modes have Bose–Einstein statistics, and the structure is frozen at every temperature. Anharmonicity, the long free paths of sound waves, any electrons' heat and a film's interfaces are left out.", "known_error": "It usually reads low, and it failed its check on films. For about 55 bulk oxide glasses at room temperature, it gave a median 0.8 of the measured value, and 0.65 to 1.1 for eight in ten. About a quarter of those were measured as diffusivities, which we multiplied by our own heat capacities. For 19 oxide and nitride films the median was 0.8 too, but that range was 0.5 to 1.6, and it predicted the changes between one laboratory's films no better than assuming none. In–Zn and In–Ga–Zn oxides read 0.45 to 0.75, and no oxide of Hf or Zr could be checked. Other temperatures are nearly unchecked, and the cold values can be much lower still, as Si₃N₄'s was at 100 K.", "at_300_k_w_per_m_k": 1.18, "along_x_y_and_z_at_300_k_w_per_m_k": [1.21, 1.07, 1.27], "by_temperature_w_per_m_k": {"100 K": 0.489, "150 K": 0.743, "200 K": 0.936, "250 K": 1.08, "300 K": 1.18, "400 K": 1.31, "500 K": 1.39, "600 K": 1.44}}, "dielectric_response": {"method": "Perturbation theory in r²SCAN+rVV10 by our DFT code, on a shifted 2×2×2 mesh, with the ions' part from the harmonic modes at Γ. One soft mode can dominate that part in a cell.", "known_error": "These weren't themselves checked against measurements. In 356 oxide cells both constants were a median 2% above those of a method in VASP, whose static constant erred by about 25% against measured oxides. That one was 1.6 to 1.8 times too high for five of nine films with much La or Zr, and only 0.4 to 0.6 of the four highest measured constants, those of Nb₂O₅, SrTa₂O₆, LaLuO₃ and a bismuth borate.", "electronic_dielectric_constant": 3.32, "static_dielectric_constant": 12.8, "mean_born_charges_e": {"Al": 2.83, "Mg": 2.11, "O": -2.04, "Zr": 4.61}}, "run_times": ["r²SCAN+rVV10 relaxation, perturbation theory with a field and Allen–Feldman sums in our DFT code (100 atoms): 358 s on 16 vCPUs (AMD EPYC)."]}